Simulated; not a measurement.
{"formula": "Pd2ScF8", "space_group": "C2/m", "property": "altermagnetism and spin splitting", "method": {"name": "r²SCAN", "program": "dft", "known_error": "Its classing of a given order agreed with a second analysis for all 137 antiferromagnets in our tests, so it is as sure as the calculated order and structure."}, "notes": ["These values belong to the calculated collinear order, which may well not be the real one, and another order would have others.", "The remaining notes are on the crystal's structure and ground state.", "Without a U, r²SCAN can turn an insulating oxide or halide with moments into a metal.", "r²SCAN can give a metal moments that are too large, or that the real one lacks, and can choose the wrong order."], "structure": {"cell": {"a": 9.032, "b": 6.772, "c": 4.881, "beta": 98.42}, "sites": [["Pd", "4i", 0.3772, 0, 0.7456], ["Sc", "2a", 0, 0, 0], ["F", "4i", 0.1588, 0, 0.7525], ["F", "4i", 0.4082, 0, 0.2576], ["F", "8j", 0.118, 0.2083, 0.2397]], "relaxed_in": "r²SCAN", "starting_structure": "a calculated one from the Alexandria database"}, "values": {"is_altermagnet": false, "largest_spin_moment_within_a_sphere_μB": 0.29}, "ground_state": {"method": "r²SCAN", "program": "dft", "energy_above_hull_meV_per_atom": 80, "magnetic_order": "antiferromagnetic"}, "notes_on_the_results": {"notes": ["In the calculated order, spins are opposed in all of the Pd–Pd pairs at 3.08 Å and in all at 3.50 Å. The real crystal's pattern can be another.", "It isn't an altermagnet, since a translation takes one spin's atoms to the other's, which makes the two spins' bands the same at every k-point. None of the orders that were searched is one.", "The remaining notes are on the crystal's structure and ground state.", "The ground state's Fermi level lies about 0.5 eV below a gap of about 0.3 eV, with 2 holes between them for every 22 atoms."]}}